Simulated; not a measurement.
{"formula": "Sr2AuGa", "space_group": "P2_1/m", "property": "electric field gradients and quadrupole couplings", "method": {"name": "r²SCAN", "program": "dft", "known_error": "These runs use's own PAW data, which differ from the ground state's."}, "notes": ["The gradients are for atoms at rest. Vzz is the tensor's principal value of largest size. A coupling is the size of eQVzz/h, for the isotope's tabulated quadrupole moment Q (Stone, IAEA, INDC(NDS)-0833, 2021). A site's number counts its element's sites in the structure's order.", "Spin–orbit coupling is left out, which can move the gradients at and beside Au. In our tests it moved some heavy elements' by next to nothing, and Bi's in Bi₂Se₃ by over half."], "caution": "Some of these results are doubtful; see the notes after them.", "values": {"sites": {"Sr1": {"Vzz_1e21_V_per_m2": -2.88, "asymmetry": 0.13, "isotope": "87Sr", "quadrupole_coupling_size_MHz": 21.2, "highest_NQR_line_MHz": 3.53}, "Sr2": {"Vzz_1e21_V_per_m2": -2.39, "asymmetry": 0.35, "isotope": "87Sr", "quadrupole_coupling_size_MHz": 17.6, "highest_NQR_line_MHz": 2.91}, "Au": {"Vzz_1e21_V_per_m2": -37.3, "asymmetry": 0.33, "Vzz_axis": "along b", "isotope": "197Au", "quadrupole_coupling_size_MHz": 493, "highest_NQR_line_MHz": 251}, "Ga": {"Vzz_1e21_V_per_m2": 3.5, "asymmetry": 0.19, "isotope": "69Ga", "quadrupole_coupling_size_MHz": 14.5, "highest_NQR_line_MHz": 7.29}}}, "structure": {"cell": {"a": 6.004, "b": 4.679, "c": 8.965, "beta": 104.8}, "sites": [["Sr", "2e", 0.2107, 0.25, 0.4273], ["Sr", "2e", 0.7187, 0.25, 0.9286], ["Au", "2e", 0.1696, 0.25, 0.7773], ["Ga", "2e", 0.6612, 0.25, 0.2764]], "relaxed_in": "r²SCAN", "starting_structure": "a calculated one from the Alexandria database"}, "ground_state": {"method": "r²SCAN", "program": "dft", "energy_above_hull_meV_per_atom": 50, "magnetic_order": "none"}, "notes_on_the_results": {"notes": ["By Löwdin's projections in the DFT code, Au's d orbitals hold 9.64 electrons, and dxy + dx²−y² − (dxz + dyz)/2 − dz² is +0.06, with z along the axis of Vzz. These counts move charge from anions to cations, so they compare only between sites with like neighbours, and to about 0.03 electron. A positive imbalance makes Vzz more positive, but uneven p orbitals, which aren't counted, often outweigh it.", "The gradient at Au is less sure than the known error says. Those of linear gold(I) were 11 to 38% too small, and those of square-planar gold(III) up to 1.9 mm/s off, most of all where the measured one is near zero.", "At Sr1, Sr2 and Ga, a coarser mesh of k-points may change the gradient by up to a quarter, or by 0.04 × 10²¹ V/m² where it is small."]}, "run_times": {"this_property": ["r²SCAN single point with electric field gradients (8 atoms, 1,680 k-points): 34 s on 16 vCPUs (Intel Xeon).", "r²SCAN single point with electric field gradients on a coarser k-mesh as a check (8 atoms, 756 k-points): 2.5 min on 4 vCPUs (Intel Xeon).", "r²SCAN single point (8 atoms, 378 k-points): 13 s on 16 vCPUs (AMD EPYC).", "Together these used 23 vCPU-minutes."]}}